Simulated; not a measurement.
{"formula": "Cs2CuAmCl6", "space_group": "Fm-3m", "property": "magnetic ordering temperature, exchange couplings and magnons", "method": {"name": "r²SCAN linear response, with a classical Monte Carlo", "program": "The DFT code and UppASD 6.0.2", "known_error": "Our tests had too few crystals with such spins to give its error, but a weak ferromagnet's temperature can be over ten times too high."}, "notes": ["These values belong to the calculated collinear order, which may well not be the real one, and another order would have others.", "The spins are turned slightly, with all the electrons free to relax, and the energy is mapped on E = −Σ J e·e over pairs of unit vectors, so a positive J favours parallel spins.", "The response is on a k-mesh of 343 points, with 112 empty bands and a smearing of 0.1 eV.", "The Curie–Weiss temperature is much rougher than an ordering temperature, and can have the wrong sign where couplings compete.", "The remaining notes are on the crystal's structure and ground state.", "Nearly all the compounds of Am from which the hull is built are copies of like elements' compounds, so a missing competing phase is likelier than usual.", "r²SCAN binds monovalent Cu in halides too weakly against divalent Cu and the metal, by 0.3 to 0.5 eV for each Cu atom in our tests against measurement. So it makes the real CuCl, CuBr and CuI unstable, and halides with less Cu too stable.", "A partly filled 5f shell has several states in r²SCAN, and a calculation can end in one that is up to 0.1 eV per atom above the lowest, with another gap and another ranking of the magnetic orders. In our tests against measurement, r²SCAN bound trivalent americium too weakly, by about 0.8 eV for each Am atom, and tetravalent by 0.4. So it can make americium divalent where it really isn't.", "The ground state's moments on americium are the spins alone, without the orbital moments that spin–orbit coupling brings. In trivalent americium, the usual kind, the orbital moment cancels the spin, so americium may really have no moment.", "r²SCAN puts the filled 5f levels of americium too high and the empty ones too low, which can close a gap, and then makes its magnetic order unreliable.", "Without a U, r²SCAN+rVV10 can turn an insulating oxide or halide with moments into a metal.", "r²SCAN+rVV10 can give a metal moments that are too large, or that the real one lacks, and can choose the wrong order."], "caution": "Some of these results are doubtful; see the notes after them.", "values": {"curie_temperature_K": null}, "structure": {"cell": {"a": 10.426}, "sites": [["Cs", "8c", 0.25, 0.25, 0.25], ["Cu", "4a", 0, 0, 0], ["Am", "4b", 0.5, 0.5, 0.5], ["Cl", "24e", 0.2391, 0, 0]], "relaxed_in": "r²SCAN+rVV10", "starting_structure": "a guess, made by putting other elements into another crystal's structure, with its cell estimated from like compounds, by learned potentials and a fit to DFT's volumes"}, "ground_state": {"method": "r²SCAN+rVV10", "program": "dft", "energy_above_hull_meV_per_atom": 11, "magnetic_order": "ferromagnetic"}, "notes_on_the_results": {"notes": ["Because of the f moments of Am, none of the figures below is given as a value.", "An oxide or a halide without a gap is often a false metal, whose couplings can be far from the real crystal's.", "In this calculation it is a metal. Its spins are Am 6.00 μB, with what they induce around them. The moment on Cu (0.21 μB) counts as induced, and not as a spin. Spin–orbit coupling is left out, and the functional describes the f moments of Am badly, so what follows may be far from the truth.", "The chief couplings in meV, each with the first atom's number of such neighbours: Am–Am +2.52 (6 at 7.37 Å), +1.74 (6 at 7.37 Å), +1.19 (6 at 10.43 Å).", "All of one atom's couplings add up to: Am +29.1 meV. The model fades them out between 7 and 14 Å, and each sum is of the faded ones, though the chief couplings are given whole. Pairs that the crystal's symmetry relates have different couplings in this order, which no Heisenberg model on a rigid lattice would give. One cause may be that the order strains the cell, so that the pairs' lengths differ from those listed by up to 0.02 Å. The couplings are therefore averaged for all but the magnons, and then add up to: Am +29.1 meV.", "In the model this order is stable against every small turn, so no spiral, canting or other order lies lower.", "In a classical Monte Carlo (UppASD) it orders at 93 K, against 113 K in mean field. The Curie–Weiss temperature is +113 K.", "Magnons, by UppASD's linear spin-wave theory without anisotropy: their band is 13 meV wide, and the stiffness D of ħω = Dq² is 99 meV Å², the geometric mean of three principal values that run from 93 to 110. That is an exchange stiffness A of 0.84 pJ/m. The higher magnons would be broadened by the electrons' spin flips.", "The remaining notes are on the crystal's structure and ground state.", "A distortion to a lower symmetry strains the crystal by up to 0.7% and shifts atoms by up to 0.02 Å, which is averaged out in the structure that is given."]}, "run_times": {"this_property": ["r²SCAN single point (10 atoms, 4×4×4 k-mesh, spin-polarised, light settings): 37 s on 4 vCPUs (Intel Xeon).", "r²SCAN single point with exchange couplings (10 atoms, 7×7×7 k-mesh, spin-polarised): 4.6 min on 16 vCPUs (Intel Xeon).", "UppASD, classical Heisenberg Monte Carlo temperature scan with the model's ground state and spin waves (1 spin and 21 couplings per cell, supercells of some thousands of spins): 19 s on 16 vCPUs (Intel Xeon).", "Together these used 81 vCPU-minutes."]}}